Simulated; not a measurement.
{"formula": "Na2Mn2TiS6", "space_group": "C2/m", "property": "relaxed structure and formation energy", "method": {"name": "r²SCAN", "program": "dft", "known_error": "On compounds other than oxides and halides in our tests, it missed measured formation enthalpies by 0.06 eV per atom and volumes by 1.6% on average. Its competing phases and elements may have used any of our builds. Put on one zero, their energies agreed within 0.13 meV per atom in nine of ten, but about one magnetic run in fifty ended in another state."}, "notes": ["A learned potential took the relaxation's first steps, and DFT finished it. No distortion of lower symmetry was looked for, except any that an order of spins or orbitals brings, so the crystal may be unstable against one.", "The hull is built from a list of measured and predicted phases of these elements, in the same method. Most of those were relaxed by a learned potential and then loosely by DFT, which in a few left the potential's cell as it was.", "In our tests the cohesive energies of 22 transition metals missed by 0.4 eV per atom on average, and a compound carries its elements' errors in proportion.", "A label such as S1 counts that element's sites, in the structure's order.", "The formation energy is relative to bcc Na, antiferromagnetic δ-Mn (lower in r²SCAN than its usual form), ω-Ti (lower in r²SCAN than its usual form) and orthorhombic S₈.", "Our list of phases has no other structure of this formula, so none was compared.", "Its gap is called direct or indirect in the zone of the magnetic cell, which is twice as large as the crystal's primitive cell and folds its bands.", "r²SCAN can choose the wrong magnetic order, or give one to a crystal that really has none."], "caution": "Some of these results are doubtful; see the notes after them.", "structure": {"cell": {"a": 6.378, "b": 10.301, "c": 7.093, "beta": 109.33}, "sites": [["Na", "4g", 0, 0.1697, 0], ["Mn", "4h", 0, 0.332, 0.5], ["Ti", "2c", 0, 0, 0.5], ["S", "4i", 0.2714, 0, 0.3077], ["S", "8j", 0.2169, 0.1682, 0.7082]], "relaxed_in": "r²SCAN", "before_relaxation": {"source": "a calculated one from the Alexandria database", "space_group": "C2/m", "cell": {"a": 5.868, "b": 10.202, "c": 7.115, "beta": 105.48}, "sites": [["Na", "4g", 0, 0.1632, 0], ["Mn", "4h", 0, 0.3329, 0.5], ["Ti", "2c", 0, 0, 0.5], ["S", "4i", 0.2837, 0, 0.3014], ["S", "8j", 0.2376, 0.1734, 0.6978]]}}, "values": {"formation_energy_eV_per_atom": -1.243, "energy_above_hull_meV_per_atom": 1, "cohesive_energy_eV_per_atom": 4.06, "band_gap_eV": 0.71, "gap_is_direct": false, "least_direct_gap_eV": 0.77, "density_g_per_cm3": 2.99, "volume_Å3_per_atom": 19.98, "magnetic_order": "antiferromagnetic", "kind_of_order_is_decided_in_this_method": true, "net_moment_μB_per_formula_unit": 0.0, "dimensions_of_bonding": 3, "is_polar": false, "nearest_neighbours_Å": {"Mn–S": 2.36, "Ti–S": 2.4, "Na–S": 2.8}, "neighbours": {"Na": "6 S (2 at 2.80, 2 at 2.84 and 2 at 2.88 Å) [NaS₆ octahedron, angles 74 to 107°]", "Mn": "6 S (2 at 2.36, 2 at 2.38 and 2 at 2.68 Å) [MnS₆ octahedron, uneven bonds, angles 85 to 95°]", "Ti": "6 S (4 at 2.40 and 2 at 2.53 Å) [TiS₆ octahedron]", "S1": "2 Mn at 2.38 Å, 1 Ti at 2.53 Å and 2 Na at 2.88 Å", "S2": "2 Mn at 2.36 and 2.68 Å, 1 Ti at 2.40 Å and 2 Na at 2.80 and 2.84 Å"}, "shortest_distances_of_other_pairs_Å": {"Mn–Ti": 3.42, "Mn–Mn": 3.46, "Na–Na": 3.5, "Na–Mn": 3.91, "Na–Ti": 3.95}, "lowest_mixture_of_other_formulas": [{"formula": "NaMnS2", "space_group": "Pmn2_1", "share_of_atoms": 0.606, "formation_energy_eV_per_atom": -1.146, "structure_is_by_analogy": true}, {"formula": "NaTi3S6", "space_group": "R-3", "share_of_atoms": 0.303, "formation_energy_eV_per_atom": -1.58, "structure_is_by_analogy": true}, {"formula": "MnS2", "space_group": "P-3m1", "share_of_atoms": 0.091, "formation_energy_eV_per_atom": -0.782, "structure_is_by_analogy": true}], "energy_above_that_mixture_meV_per_atom": 1}, "notes_on_the_results": {"notes": ["Through its 6 S, Na shares edges with 3 Na, 4 Mn and 2 Ti, and corners with 4 Mn and 2 Ti. Through its 6 S, Mn shares edges with 4 Na, 3 Mn and 3 Ti, and corners with 4 Na. Through its 6 S, Ti shares edges with 4 Na and 6 Mn, and corners with 4 Na.", "Without a U, the gap in r²SCAN of a compound with moments on an open d shell can be several times too narrow."]}, "run_times": {"relaxation_and_ground_state": ["The learned potential PET-OMat, first guess at the structure, which DFT may not use (11 atoms): 7 s on 4 vCPUs (AMD EPYC).", "r²SCAN single point, 4 runs (11 atoms, spin-polarised): from 15 s (48 k-points) to 20 s (63 k-points, light settings) on 4 vCPUs (Intel Xeon), summing to 66 s.", "r²SCAN single point, 20 runs (spin-polarised): from 5 s (22 atoms, 32 k-points, light settings) to 34 s (11 atoms, 160 k-points, light settings) on 16 vCPUs, summing to 4.3 min.", "r²SCAN relaxation, 4 runs (spin-polarised): from 9 s (11 atoms, 100 k-points, 2 steps) to 46 s (11 atoms, 245 k-points, 9 steps) on 16 vCPUs (Intel Xeon), summing to 89 s.", "r²SCAN single point with band energies, 3 runs (22 atoms, 90 k-points, spin-polarised): from 39 s (bands at 216 k-points) to 71 s (bands at 106 k-points) on 16 vCPUs, summing to 2.5 min.", "Together these used 2.3 vCPU-hours."]}}